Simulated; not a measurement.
{"formula": "BaSrMgSi2O7", "space_group": "P2_1", "property": "point defect", "of": {"defect": "La on Ba's site"}, "method": {"name": "HSE06 supercell at one k-point, with the atoms held where r²SCAN left them after a search in PBEsol, and corrected for its size", "program": "VASP 6.6.1, with our DFT code for the band gap and the permittivities, and pydefect 0.10.1 for the correction"}, "notes": ["Charges from +1 to −1 were calculated, in a supercell of 48 atoms whose images lie 9.6 Å apart. There, at one mean-value k-point, away from Γ, VASP relaxed eleven defect structures with PBEsol, and then, with r²SCAN, the best at each charge that the defect held. A relaxation stops, often at its first step in the second functional, once it is predicted to gain under 4 meV more in the first or 8 meV in the second, and that gain is counted. One that runs out of steps may have up to 50 meV left. The size correction (after Kumagai and Oba) uses a static permittivity of 7.1 to 8.4 by axis.", "Only the nearest neighbours are listed, so longer bonds may be left out.", "The remaining notes are on the crystal's structure and ground state.", "The gap in r²SCAN is typically 20 to 30% too narrow, by our tests."], "caution": "Some of these results are doubtful; see the notes after them.", "values": {"host_band_gap_eV": 6.3, "stable_charges": null, "transition_levels": [{"charges": "+1/0", "above_valence_band_eV": null, "below_conduction_band_eV": null}]}, "structure": {"cell": {"a": 5.275, "b": 8.122, "c": 8.126, "beta": 90.91}, "sites": [["Ba", "2a", 0.0131, 0, 0.0881], ["Sr", "2a", 0.0042, 0.6662, 0.4162], ["Mg", "2a", 0.4979, 0.8335, 0.747], ["Si", "2a", 0.4446, 0.4708, 0.6016], ["Si", "2a", 0.4562, 0.1952, 0.8767], ["O", "2a", 0.2397, 0.6911, 0.1273], ["O", "2a", 0.2513, 0.9727, 0.4045], ["O", "2a", 0.2953, 0.4111, 0.4347], ["O", "2a", 0.3109, 0.0274, 0.8189], ["O", "2a", 0.3122, 0.642, 0.6613], ["O", "2a", 0.3357, 0.2551, 0.0503], ["O", "2a", 0.3492, 0.3333, 0.7404]], "relaxed_in": "r²SCAN", "starting_structure": "a calculated one from the Materials Project"}, "ground_state": {"method": "r²SCAN", "program": "our DFT code", "energy_above_hull_meV_per_atom": 1, "magnetic_order": "none"}, "notes_on_the_results": {"notes": ["VASP then ran HSE06 on two of the defect's structures and on the perfect cell, with the atoms held. Those are the states that were stable in r²SCAN or might become so, with any other spin that lay lowest in PBEsol but that neither of the two could hold, and the hybrid hasn't tested any other charge. The valence-band top is the perfect cell's highest level, moved by r²SCAN's step from its k-point to the true top, and the gap of 6.3 eV is HSE06's by our DFT code.", "The study in r²SCAN has these doubts. At a charge of 0 the electron settles on La, whose empty 4f levels r²SCAN puts too low, so that charge's energy and levels aren't settled. The hybrid ran only on its structures, so a level beside a charge of 0 isn't settled here either.", "As the Fermi level rises through the gap, the defect's charge seems to go from +1 to 0. (+1/0) isn't settled: at a charge of 0, the study in r²SCAN, with self-interaction taken out, traps its electron, and the hybrid binds it less than that study does, and by under 0.6 eV if at all, on a structure from that study. It isn't known whether the defect can turn negative.", "Counting from the valence-band top, the study from r²SCAN's energies, in the same gap, has (+1/0) at 4.58 eV. That study's energy at a charge of 0 isn't plain r²SCAN's, whose self-interaction tends to spread a carrier. The trapped electron's energy is taken from its orbital, as calculated in the same structure without that carrier. Not all of that study's levels are settled.", "At a charge of +1, it has 8 O at 2.47 to 2.76 Å, where Ba had 8 O at 2.68 to 2.92 Å.", "With self-interaction taken out, the study in r²SCAN traps an electron 1.72 eV from the conduction-band bottom, at a charge of 0. Methods can differ by half an eV or more on such a carrier, even on one structure.", "Where La has a partly filled d or f shell, its levels are less sure, since its structures and spins come from semilocal functionals, and a hybrid too can misplace such a shell. At a charge of −1 the extra electrons spread widely from each of the search's usual starting structures that settled in PBEsol, whose conduction band lies too low. So four distorted starting structures were relaxed again at a k-point where that band lies 0.82 eV higher. The lowest structure that kept those electrons localised was relaxed in r²SCAN at the usual k-point, and kept them there too.", "These further numbers aren't settled. A state at a charge of 0 isn't counted, since a carrier is bound less than in r²SCAN with its self-interaction taken out. If it is counted, then by HSE06's own states, at +1 and 0, (+1/0) lies 0.10 eV inside the conduction band.", "No starting structure put a second electron into the first one's distortion, so a state with two may lie lower than any here, which would deepen its level or add one.", "HSE06 often makes so wide a gap too narrow, by a few tenths of an eV or, in the widest, by over 2 eV, so levels may lie further from one edge or both than is given, and one just inside the true gap may be missed."], "on_the_method": {"known_error": "Twenty donors' levels were 0.13 eV from measured ones on average, but the eight deeper than 0.1 eV were 0.3 off and the worst 1.2."}}, "run_times": {"this_property": ["Our DFT code, r²SCAN single point (24 atoms, 24 k-points): 21 s on 4 vCPUs (Intel Xeon).", "Our DFT code, HSE06 single point (24 atoms, 16 k-points): 82 s on 16 vCPUs (Intel Xeon).", "Our DFT code, r²SCAN single point with band energies (24 atoms, 54 k-points, bands at 4 k-points): 32 s on 4 vCPUs (Intel Xeon).", "Our DFT code, r²SCAN DFPT Γ-point phonons, permittivity and Born charges with their ground state (24 atoms, 24 k-points, further k-points of its own for the field's response): 59 s on 16 vCPUs (AMD EPYC).", "pydefect, finite-size charge corrections, 18 runs: 2 to 3 s each on 4 vCPUs, summing to 37 s.", "Its runs, timed or not, include those on the perfect crystal, and the semilocal search for the defect's structures."]}}